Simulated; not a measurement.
{"formula": "MnRhTaO6", "space_group": "P4_2nm", "property": "relaxed structure and formation energy", "method": {"name": "r²SCAN+U (U = 1.7 eV on Mn)", "program": "dft", "known_error": "On oxides and halides with a U in our tests, it missed measured formation enthalpies by 0.03 eV per atom and volumes by 1% on average. Its competing phases and elements may have used any of our builds. Put on one zero, their energies agreed within 0.13 meV per atom in nine of ten, but about one magnetic run in fifty ended in another state."}, "notes": ["A learned potential took the relaxation's first steps, and DFT finished it. No distortion of lower symmetry was looked for, except any that an order of spins or orbitals brings, so the crystal may be unstable against one.", "The values with spin–orbit coupling rest on a further run, with no atom moved and the spins started along c. All the others leave it out.", "The hull is built from a list of measured and predicted phases of these elements, in the same method. Most of those were relaxed by a learned potential and then loosely by DFT, which in a few left the potential's cell as it was.", "The energies of the metals with a U, and of O₂, F₂ and Cl₂, each have a shift that is fitted to measured formation enthalpies.", "A label such as O1 counts that element's sites, in the structure's order.", "Our list of phases has no other structure of this formula, so none was compared.", "Its gap is called direct or indirect in the zone of the magnetic cell, which is twice as large as the crystal's primitive cell and folds its bands.", "In our tests on oxides, the gap in r²SCAN with a U missed measured ones by 0.5 eV on average, and was about as often too wide as too narrow.", "r²SCAN+U can choose the wrong magnetic order, or give one to a crystal that really has none."], "structure": {"cell": {"a": 4.61, "c": 8.92}, "sites": [["Mn", "2a", 0, 0, 0], ["Rh", "2a", 0, 0, 0.3366], ["Ta", "2a", 0, 0, 0.6613], ["O", "4c", 0.1928, 0.1928, 0.1602], ["O", "4c", 0.1896, 0.1896, 0.8365], ["O", "4c", 0.2099, 0.2099, 0.5064]], "relaxed_in": "r²SCAN+U (U = 1.7 eV on Mn)", "before_relaxation": {"source": "a calculated one from the Alexandria database", "space_group": "P4_2nm", "cell": {"a": 4.662, "c": 9.253}, "sites": [["Mn", "2a", 0, 0, 0], ["Rh", "2a", 0, 0, 0.3351], ["Ta", "2a", 0, 0, 0.6648], ["O", "4c", 0.1961, 0.1961, 0.1688], ["O", "4c", 0.1971, 0.1971, 0.829], ["O", "4c", 0.2029, 0.2029, 0.5054]]}}, "values": {"formation_energy_eV_per_atom": -2.139, "energy_above_hull_meV_per_atom": 22, "band_gap_eV": 0.88, "gap_is_direct": false, "least_direct_gap_eV": 1.01, "density_g_per_cm3": 7.62, "volume_Å3_per_atom": 10.53, "magnetic_order": "antiferromagnetic", "kind_of_order_is_decided_in_this_method": true, "net_moment_μB_per_formula_unit": 0.0, "formation_energy_with_spin_orbit_eV_per_atom": -2.139, "band_gap_with_spin_orbit_eV": 0.89, "dimensions_of_bonding": 3, "is_polar": true, "nearest_neighbours_Å": {"Mn–O": 1.89, "Ta–O": 1.94, "Rh–O": 2.01}, "neighbours": {"Mn": "6 O (2 at 1.89, 2 at 1.90 and 2 at 1.91 Å) [MnO₆ octahedron, angles 81 to 98°]", "Rh": "6 O (2 at 2.01, 2 at 2.02 and 2 at 2.04 Å) [RhO₆ octahedron, angles 77 to 99°]", "Ta": "6 O (2 at 1.94, 2 at 1.99 and 2 at 2.00 Å) [TaO₆ octahedron, angles 77 to 97°]", "O1": "1 Mn at 1.90 Å, 1 Ta at 2.00 Å and 1 Rh at 2.01 Å", "O2": "1 Mn at 1.91 Å, 1 Ta at 1.99 Å and 1 Rh at 2.02 Å", "O3": "1 Mn at 1.89 Å, 1 Ta at 1.94 Å and 1 Rh at 2.04 Å"}, "shortest_distances_of_other_pairs_Å": {"Rh–Ta": 2.9, "Mn–Rh": 3.0, "Mn–Ta": 3.02}, "lowest_mixture_of_other_formulas": [{"formula": "MnTaO4", "space_group": "P-1", "share_of_atoms": 0.667, "formation_energy_eV_per_atom": -2.714, "structure_is_from": "the Materials Project"}, {"formula": "RhO2", "space_group": "P4_2/mnm", "share_of_atoms": 0.333, "formation_energy_eV_per_atom": -1.055, "structure_is_from": "the Materials Project"}], "energy_above_that_mixture_meV_per_atom": 22}, "notes_on_the_results": {"notes": ["Through its 6 O, Mn shares edges with 1 Rh and 1 Ta, and corners with 4 Rh and 4 Ta. Through its 6 O, Rh shares edges with 1 Mn and 1 Ta, and corners with 4 Mn and 4 Ta. Through its 6 O, Ta shares edges with 1 Mn and 1 Rh, and corners with 4 Mn and 4 Rh.", "The formation energy is relative to Mn's fitted energy, fcc Rh, bcc Ta and O₂'s fitted energy.", "Occupations of the d shells' natural orbitals, out of 1 for each spin, with U = 1.7 eV on Mn: Mn, majority 0.99 × 3, 0.49 × 2 and minority 0.31 × 2, 0.15, 0.14, 0.08."]}, "run_times": {"relaxation_and_ground_state": ["The learned potential PET-OMat, first guess at the structure, which DFT may not use (18 atoms): 14 s on 4 vCPUs (AMD EPYC).", "r²SCAN+U single point, 12 runs (18 atoms): from 13 s (100 k-points, light settings) to 45 s (192 k-points, spin-polarised) on 4 vCPUs (AMD EPYC), summing to 5.4 min.", "r²SCAN+U single point, 8 runs (spin-polarised): from 16 s (18 atoms, 256 k-points) to 69 s (36 atoms, 96 k-points) on 16 vCPUs, summing to 5.5 min.", "r²SCAN+U search for the lowest filling of the orbitals (18 atoms, 18 k-points, spin-polarised, light settings): 39 s on 4 vCPUs (AMD EPYC).", "r²SCAN+U relaxation (18 atoms, 100 k-points, spin-polarised, 7 steps): 17 s on 16 vCPUs (AMD EPYC).", "r²SCAN+U single point with band energies, 3 runs (36 atoms, spin-polarised): from 36 s (32 k-points, bands at 14 k-points) to 2.1 min (96 k-points, bands at 130 k-points) on 16 vCPUs (AMD EPYC), summing to 4.0 min.", "r²SCAN+U+SOC single point with band energies (36 atoms, 32 k-points, bands at 14 k-points): 71 s on 16 vCPUs (AMD EPYC).", "Together these used 3.3 vCPU-hours."]}}